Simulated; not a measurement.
{"pair": "As–Rh", "atomic_numbers": [33, 45], "series": ["Short-range repulsion between As and another atom", "Short-range repulsion between Rh and another atom"], "about": "The energy of two neutral atoms as they're pushed together, over that of the separate atoms in the same method. It sets how an ion scatters and slows in plasma etching, sputtering and implantation. Each value is that of the lowest electronic state found with the nuclei at rest. A real collision can be too fast to stay in that state, and can eject electrons, and in a solid the neighbours change the last few eV.", "method": "All-electron calculations in PySCF, spin-unrestricted, with scalar relativity (spin-free X2C), Gaussian nuclei, density fitting and no spin–orbit coupling. The basis is Dyall's uncontracted all-electron triple-zeta one, to which we added even-tempered diffuse functions, and d and f functions in its gaps. It has no counterpoise correction. Of the functionals, r²SCAN is the main one, and only ωB97M-V has a term for dispersion.", "search": "At each distance r²SCAN searched the spins and the numbers of filled σ, π, δ and φ orbitals, in the like double-zeta basis, with real orbitals and the symmetry C2v. It moved one electron at a time, tried the neighbouring distances' configurations and orbitals, and tried opposite spins on the two atoms. The other methods ranked up to twelve of its configurations within 2 eV of its lowest, in that basis. Its own lowest few and each of theirs were then run in the triple-zeta basis, where each method gives its lowest. They all start from r²SCAN's orbitals, so they can miss a state that it puts higher or lacks, as where Hartree–Fock would part the two spins further, or slide into another of the same symmetry. No solution's stability was tested, so one may be a saddle point, and too high. For each free atom, up to eight within 2 eV were run in every method. A d-block atom was also run from every high-spin filling of its s and d orbitals, and of their hybrids. Under about 100 eV, Hartree–Fock then made a like search of its own for the pair, and gives the lower of its two results. MP2 and CCSD(T) weren't run on that search's states.", "correlated_methods": "CCSD(T) is unrestricted MP2 in the triple-zeta basis, plus the difference between CCSD(T) and MP2 in the double-zeta one, without its highest empty orbitals. For the pair it's the lowest over the configurations that are lowest in r²SCAN, ωB97M-V or MP2. A run with an amplitude over 0.6 has broken down, and isn't counted, for the pair or for an atom. CCSD(T) also needs the same Hartree–Fock determinant in both bases. So under 100 eV it isn't given where a jump in the difference between their MP2 correlation energies suggests otherwise, as at about 0.2% of points. MP2 and CCSD(T) correlate the outer 32 of the 78 electrons, and are given only at distances where a gap still lies between those and the rest. In MP2 tests of four heavy pairs that freeze shallow shells, that raised the repulsion by up to 4% at 20 to 110 eV, and by up to 16% at a few eV.", "formulas": "ZBL, Kr–C and Molière aren't calculations of this pair. They're the general screened Coulomb formulas that simulators of sputtering and implantation use, with the last two on Firsov's screening length, as in SDTrimSP's manual (Mutzke et al., report IPP 2019-02).", "numerical_checks": "A sample of 89 pairs was searched again, about twice as widely. Atoms with open d shells are the hardest to search, and there is one such atom in 39 of those pairs, and two in 14. Of the sample's 1845 distances, the second search was over 0.05 eV lower at 5 (at worst by 0.08 eV, for Mg–La at 2.2 Å, or 4% of its energy of 2.11 eV), and the first at 4 (at worst by 0.12 eV, for Br–Zr at 2 Å, or 7.1% of its energy of -1.67 eV). At 24 test geometries of 12 pairs, a much finer grid, exact integrals on the same density, and dropping fewer nearly dependent functions each moved r²SCAN's repulsion by at most 0.004 eV, and at most 0.7%.", "lab_check": "This sort of pair hasn't been checked against measurements, which we have only for pairs of noble gases. Pairs of noble gases missed our check against 26 curves of 14 pairs, which were fitted to the scattering of fast beams between 1954 and 1974, and mostly come from one review (Leonas, Sov. Phys. Usp. 15, 266 (1973)). At the middles of those curves, from 0.4 to 78 eV, r²SCAN's closest approach is off by a mean 5.4% (the mark was 5%, the signed mean is +3.7% and the worst 13%), CCSD(T)'s by 5.4% and the ZBL formula's by 9.7%. In its changes between pairs, of a mean 0.61 Å, r²SCAN is off by 21% (the mark was a third), with the right sign in 219 of the 222 over 0.1 Å.", "doubts": ["Some of these results are doubtful; see the notes after them."], "free_atoms_in_r²SCAN": {"As": {"spin": 3, "highest_filled_level_eV": -6.31}, "Rh": {"spin": 3, "highest_filled_level_eV": -4.94, "spin_in_other_methods": {"LDA": 1, "MP2": 1}}}, "energies_eV": [{"distance_Å": 0.3, "r²SCAN": 9236.0, "LDA": 9213.0, "PBE0": 9231.5, "ωB97M-V": 9236.3, "Hartree–Fock": 9249.8, "ZBL": 9363.1, "Kr–C": 9039.9, "Molière": 9519.6}, {"distance_Å": 0.35, "r²SCAN": 6160.2, "LDA": 6141.1, "PBE0": 6155.8, "ωB97M-V": 6159.9, "Hartree–Fock": 6168.5, "ZBL": 6291.3, "Kr–C": 6079.0, "Molière": 6686.4}, {"distance_Å": 0.4, "r²SCAN": 4302.6, "LDA": 4286.8, "PBE0": 4299.4, "ωB97M-V": 4302.8, "Hartree–Fock": 4310.7, "ZBL": 4374.2, "Kr–C": 4219.4, "Molière": 4845.3}, {"distance_Å": 0.45, "r²SCAN": 3112.3, "LDA": 3099.0, "PBE0": 3110.7, "ωB97M-V": 3113.3, "Hartree–Fock": 3124.0, "MP2": 3114.7, "CCSD(T)": 3116.6, "ZBL": 3125.6, "Kr–C": 3004.4, "Molière": 3590.2}, {"distance_Å": 0.5, "r²SCAN": 2220.2, "LDA": 2210.1, "PBE0": 2218.7, "ωB97M-V": 2220.7, "Hartree–Fock": 2226.1, "MP2": 2219.8, "CCSD(T)": 2221.0, "ZBL": 2283.8, "Kr–C": 2185.0, "Molière": 2704.2}, {"distance_Å": 0.6, "r²SCAN": 1180.3, "LDA": 1173.3, "PBE0": 1179.7, "ωB97M-V": 1181.0, "Hartree–Fock": 1184.7, "MP2": 1178.8, "CCSD(T)": 1180.0, "ZBL": 1284.6, "Kr–C": 1216.2, "Molière": 1588.4}, {"distance_Å": 0.7, "r²SCAN": 683.9, "LDA": 678.4, "PBE0": 683.8, "ωB97M-V": 684.6, "Hartree–Fock": 688.3, "MP2": 682.5, "CCSD(T)": 683.7, "ZBL": 761.5, "Kr–C": 713.5, "Molière": 963.2}, {"distance_Å": 0.8, "r²SCAN": 419.7, "LDA": 414.9, "PBE0": 419.7, "ωB97M-V": 420.2, "Hartree–Fock": 424.6, "MP2": 418.5, "CCSD(T)": 419.7, "ZBL": 469.3, "Kr–C": 435.2, "Molière": 597.0}, {"distance_Å": 0.9, "r²SCAN": 263.3, "LDA": 259.1, "PBE0": 263.5, "ωB97M-V": 263.9, "Hartree–Fock": 268.4, "MP2": 262.5, "CCSD(T)": 263.6, "ZBL": 298.1, "Kr–C": 273.2, "Molière": 376.1}, {"distance_Å": 1.0, "r²SCAN": 165.2, "LDA": 161.5, "PBE0": 165.5, "ωB97M-V": 165.8, "Hartree–Fock": 170.6, "MP2": 164.5, "CCSD(T)": 165.6, "ZBL": 194.2, "Kr–C": 175.3, "Molière": 239.9}, {"distance_Å": 1.1, "r²SCAN": 102.0, "LDA": 98.65, "PBE0": 102.3, "ωB97M-V": 102.5, "Hartree–Fock": 107.1, "MP2": 100.6, "CCSD(T)": 102.3, "ZBL": 129.3, "Kr–C": 114.4, "Molière": 154.6}, {"distance_Å": 1.2, "r²SCAN": 61.94, "LDA": 59.01, "PBE0": 62.23, "ωB97M-V": 62.42, "Hartree–Fock": 66.92, "MP2": 60.57, "CCSD(T)": 62.16, "ZBL": 87.74, "Kr–C": 75.54, "Molière": 100.5}, {"distance_Å": 1.3, "r²SCAN": 37.08, "LDA": 34.08, "PBE0": 37.35, "ωB97M-V": 37.48, "Hartree–Fock": 41.86, "MP2": 35.34, "CCSD(T)": 36.94, "ZBL": 60.59, "Kr–C": 50.4, "Molière": 65.75}, {"distance_Å": 1.4, "r²SCAN": 21.34, "LDA": 18.55, "PBE0": 21.63, "ωB97M-V": 21.71, "Hartree–Fock": 26.31, "MP2": 19.57, "CCSD(T)": 21.19, "ZBL": 42.52, "Kr–C": 33.89, "Molière": 43.28}, {"distance_Å": 1.5, "r²SCAN": 11.48, "LDA": 8.836, "PBE0": 11.79, "ωB97M-V": 11.83, "Hartree–Fock": 16.6, "MP2": 9.673, "CCSD(T)": 11.33, "ZBL": 30.27, "Kr–C": 22.94, "Molière": 28.64}, {"distance_Å": 1.6, "r²SCAN": 5.325, "LDA": 2.804, "PBE0": 5.659, "ωB97M-V": 5.669, "Hartree–Fock": 10.55, "MP2": 3.479, "CCSD(T)": 5.181, "ZBL": 21.84, "Kr–C": 15.61, "Molière": 19.03}, {"distance_Å": 1.8, "r²SCAN": -0.665, "LDA": -3.002, "PBE0": -0.277, "ωB97M-V": -0.29, "Hartree–Fock": 3.92, "MP2": -2.608, "CCSD(T)": -0.827, "ZBL": 11.78, "Kr–C": 7.318, "Molière": 8.503}, {"distance_Å": 2.0, "r²SCAN": -2.416, "LDA": -4.628, "PBE0": -1.981, "ωB97M-V": -1.977, "Hartree–Fock": 1.259, "MP2": -4.487, "CCSD(T)": -2.63, "ZBL": 6.609, "Kr–C": 3.478, "Molière": 3.846}], "closest_approach": {"about": "The turning point of a head-on collision with that energy in the centre-of-mass frame, by interpolating each method's energies.", "values": [{"energy_eV": 1, "distance_Å": {"r²SCAN": 1.717, "LDA": 1.643, "PBE0": 1.731, "ωB97M-V": 1.73, "MP2": 1.659, "CCSD(T)": 1.711, "ZBL": 2.727, "Kr–C": 2.341, "Molière": 2.345}, "formulas'_errors_in_%_of_r²SCAN's_distance": {"ZBL": 58.9, "Kr–C": 36.4, "Molière": 36.6}, "of_the_methods_but_Hartree–Fock": {"spread_in_%_of_r²SCAN's_distance": 5.1, "against_ZBL": "all stop the atoms closer together"}}, {"energy_eV": 3, "distance_Å": {"r²SCAN": 1.654, "LDA": 1.596, "PBE0": 1.664, "ωB97M-V": 1.663, "Hartree–Fock": 1.85, "MP2": 1.61, "CCSD(T)": 1.651, "ZBL": 2.292, "Kr–C": 2.04, "Molière": 2.063}, "formulas'_errors_in_%_of_r²SCAN's_distance": {"ZBL": 38.5, "Kr–C": 23.3, "Molière": 24.7}, "of_the_methods_but_Hartree–Fock": {"spread_in_%_of_r²SCAN's_distance": 4.1, "against_ZBL": "all stop the atoms closer together"}}, {"energy_eV": 10, "distance_Å": {"r²SCAN": 1.52, "LDA": 1.485, "PBE0": 1.525, "ωB97M-V": 1.525, "Hartree–Fock": 1.611, "MP2": 1.496, "CCSD(T)": 1.518, "ZBL": 1.855, "Kr–C": 1.717, "Molière": 1.759}, "formulas'_errors_in_%_of_r²SCAN's_distance": {"ZBL": 22.1, "Kr–C": 13.0, "Molière": 15.8}, "of_the_methods_but_Hartree–Fock": {"spread_in_%_of_r²SCAN's_distance": 2.6, "against_ZBL": "all stop the atoms closer together"}}, {"energy_eV": 30, "distance_Å": {"r²SCAN": 1.339, "LDA": 1.322, "PBE0": 1.341, "ωB97M-V": 1.342, "Hartree–Fock": 1.372, "MP2": 1.329, "CCSD(T)": 1.338, "ZBL": 1.503, "Kr–C": 1.431, "Molière": 1.489}, "formulas'_errors_in_%_of_r²SCAN's_distance": {"ZBL": 12.2, "Kr–C": 6.8, "Molière": 11.1}, "of_the_methods_but_Hartree–Fock": {"spread_in_%_of_r²SCAN's_distance": 1.5, "against_ZBL": "all stop the atoms closer together"}}, {"energy_eV": 100, "distance_Å": {"r²SCAN": 1.104, "LDA": 1.097, "PBE0": 1.105, "ωB97M-V": 1.105, "Hartree–Fock": 1.115, "MP2": 1.101, "CCSD(T)": 1.105, "ZBL": 1.166, "Kr–C": 1.132, "Molière": 1.201}, "formulas'_errors_in_%_of_r²SCAN's_distance": {"ZBL": 5.6, "Kr–C": 2.5, "Molière": 8.8}, "of_the_methods_but_Hartree–Fock": {"spread_in_%_of_r²SCAN's_distance": 0.7, "against_ZBL": "all stop the atoms closer together"}}, {"energy_eV": 300, "distance_Å": {"r²SCAN": 0.872, "LDA": 0.869, "PBE0": 0.872, "ωB97M-V": 0.872, "Hartree–Fock": 0.876, "MP2": 0.871, "CCSD(T)": 0.872, "ZBL": 0.899, "Kr–C": 0.88, "Molière": 0.95}, "formulas'_errors_in_%_of_r²SCAN's_distance": {"ZBL": 3.1, "Kr–C": 0.9, "Molière": 9.0}, "of_the_methods_but_Hartree–Fock": {"spread_in_%_of_r²SCAN's_distance": 0.4, "against_ZBL": "all stop the atoms closer together"}}, {"energy_eV": 1000, "distance_Å": {"r²SCAN": 0.629, "LDA": 0.628, "PBE0": 0.629, "ωB97M-V": 0.629, "Hartree–Fock": 0.63, "MP2": 0.629, "CCSD(T)": 0.629, "ZBL": 0.647, "Kr–C": 0.636, "Molière": 0.692}, "formulas'_errors_in_%_of_r²SCAN's_distance": {"ZBL": 2.8, "Kr–C": 1.1, "Molière": 10.1}, "of_the_methods_but_Hartree–Fock": {"spread_in_%_of_r²SCAN's_distance": 0.2, "against_ZBL": "all stop the atoms closer together"}}, {"energy_eV": 3000, "distance_Å": {"r²SCAN": 0.4555, "LDA": 0.4549, "PBE0": 0.4555, "ωB97M-V": 0.4556, "Hartree–Fock": 0.4561, "MP2": 0.4554, "CCSD(T)": 0.4555, "ZBL": 0.4564, "Kr–C": 0.4502, "Molière": 0.4814}, "formulas'_errors_in_%_of_r²SCAN's_distance": {"ZBL": 0.2, "Kr–C": -1.2, "Molière": 5.7}, "of_the_methods_but_Hartree–Fock": {"spread_in_%_of_r²SCAN's_distance": 0.2, "against_ZBL": "all stop the atoms closer together"}}]}, "momentum_transfer_cross_section": {"about": "The classical scattering integral of 1 − cos θ over the impact area, at that energy in the centre-of-mass frame, by our own quadrature. A calculated curve counts only where it's positive, so the pair's attraction is left out. The nuclear stopping is the energy that the moving atom loses to one at rest, integrated over the impact area, and so is that area times half its loss in a head-on collision. It's for the elements' mean masses, and leaves out electronic stopping.", "values": [{"energy_eV": 100, "area_Å²": {"r²SCAN": 4.36, "LDA": 4.31, "PBE0": 4.37, "ωB97M-V": 4.37, "MP2": 4.34, "CCSD(T)": 4.37, "ZBL": 4.97, "Kr–C": 4.65, "Molière": 5.16}, "formulas'_errors_in_%_of_r²SCAN's_area": {"ZBL": 13.9, "Kr–C": 6.5, "Molière": 18.3}, "nuclear_stopping": {"As on Rh": {"energy_in_the_laboratory_eV": 173, "eV_Å²": {"r²SCAN": 368.0, "ZBL": 419.0}}, "Rh on As": {"energy_in_the_laboratory_eV": 237, "eV_Å²": {"r²SCAN": 505.0, "ZBL": 575.0}}}}, {"energy_eV": 300, "area_Å²": {"r²SCAN": 2.85, "LDA": 2.83, "PBE0": 2.85, "ωB97M-V": 2.85, "MP2": 2.85, "CCSD(T)": 2.85, "ZBL": 3.03, "Kr–C": 2.89, "Molière": 3.33}, "formulas'_errors_in_%_of_r²SCAN's_area": {"ZBL": 6.3, "Kr–C": 1.6, "Molière": 17.0}, "nuclear_stopping": {"As on Rh": {"energy_in_the_laboratory_eV": 518, "eV_Å²": {"r²SCAN": 720.0, "ZBL": 765.0}}, "Rh on As": {"energy_in_the_laboratory_eV": 712, "eV_Å²": {"r²SCAN": 988.0, "ZBL": 1050.0}}}}, {"energy_eV": 1000, "area_Å²": {"r²SCAN": 1.55, "LDA": 1.54, "PBE0": 1.55, "ωB97M-V": 1.55, "MP2": 1.55, "CCSD(T)": 1.55, "ZBL": 1.63, "Kr–C": 1.57, "Molière": 1.86}, "formulas'_errors_in_%_of_r²SCAN's_area": {"ZBL": 5.3, "Kr–C": 1.6, "Molière": 20.3}, "nuclear_stopping": {"As on Rh": {"energy_in_the_laboratory_eV": 1728, "eV_Å²": {"r²SCAN": 1300.0, "ZBL": 1370.0}}, "Rh on As": {"energy_in_the_laboratory_eV": 2374, "eV_Å²": {"r²SCAN": 1790.0, "ZBL": 1880.0}}}}, {"energy_eV": 3000, "area_Å²": {"r²SCAN": 0.824, "LDA": 0.822, "PBE0": 0.823, "ωB97M-V": 0.824, "MP2": 0.823, "CCSD(T)": 0.823, "ZBL": 0.846, "Kr–C": 0.821, "Molière": 0.962}, "formulas'_errors_in_%_of_r²SCAN's_area": {"ZBL": 2.7, "Kr–C": -0.3, "Molière": 16.8}, "nuclear_stopping": {"As on Rh": {"energy_in_the_laboratory_eV": 5184, "eV_Å²": {"r²SCAN": 2080.0, "ZBL": 2140.0}}, "Rh on As": {"energy_in_the_laboratory_eV": 7121, "eV_Å²": {"r²SCAN": 2860.0, "ZBL": 2940.0}}}}]}, "electronic_states": {"about": "In r²SCAN. The screening is the energy as a share of the bare nuclei's repulsion. The spin is the excess of electrons with one spin over those with the other, or 2S. Where S² is well over S(S + 1), the determinant mixes several spin states, and its spin needn't be the true ground state's. Other methods' spins are given where their lowest configuration's differs. A dipole is positive if the second atom's end is. The next configuration's energy is over the lowest's, and is given only where one that was run lies within 1 eV. It has to differ in its numbers of σ, π, δ or φ electrons, or of doubly filled orbitals.", "values": [{"distance_Å": 0.3, "screening": 0.13, "electrons": "30 σ, 34 π, 12 δ, 2 φ", "spin": 4, "S²": 6.01, "highest_filled_level_eV": -4.84, "dipole_D": -2.42, "next_configuration_eV": 0.69, "starts_tried": 19}, {"distance_Å": 0.35, "screening": 0.101, "electrons": "30 σ, 36 π, 12 δ", "spin": 0, "S²": 0.0, "highest_filled_level_eV": -5.38, "dipole_D": -1.51, "starts_tried": 8}, {"distance_Å": 0.4, "screening": 0.0805, "electrons": "30 σ, 36 π, 12 δ", "spin": 0, "S²": 0.0, "highest_filled_level_eV": -6.09, "dipole_D": -0.28, "starts_tried": 9}, {"distance_Å": 0.45, "screening": 0.0655, "electrons": "30 σ, 36 π, 12 δ", "spin": 0, "S²": 0.0, "highest_filled_level_eV": -5.93, "dipole_D": 2.47, "starts_tried": 9}, {"distance_Å": 0.5, "screening": 0.0519, "electrons": "32 σ, 34 π, 12 δ", "spin": 2, "S²": 2.01, "highest_filled_level_eV": -5.05, "dipole_D": -2.21, "next_configuration_eV": 0.48, "starts_tried": 11}, {"distance_Å": 0.6, "screening": 0.0331, "electrons": "32 σ, 34 π, 12 δ", "spin": 2, "S²": 2.01, "highest_filled_level_eV": -4.69, "dipole_D": -2.17, "next_configuration_eV": 0.9, "starts_tried": 11}, {"distance_Å": 0.7, "screening": 0.0224, "electrons": "32 σ, 34 π, 12 δ", "spin": 2, "S²": 2.01, "highest_filled_level_eV": -4.78, "dipole_D": -2.54, "next_configuration_eV": 0.9, "starts_tried": 10}, {"distance_Å": 0.8, "screening": 0.0157, "electrons": "32 σ, 34 π, 12 δ", "spin": 2, "S²": 2.01, "highest_filled_level_eV": -5.05, "dipole_D": -2.44, "next_configuration_eV": 0.79, "starts_tried": 10}, {"distance_Å": 0.9, "screening": 0.0111, "electrons": "32 σ, 34 π, 12 δ", "spin": 2, "S²": 2.01, "highest_filled_level_eV": -4.98, "dipole_D": -1.8, "next_configuration_eV": 0.53, "starts_tried": 14}, {"distance_Å": 1.0, "screening": 0.00772, "electrons": "32 σ, 34 π, 12 δ", "spin": 2, "S²": 2.1, "highest_filled_level_eV": -4.76, "dipole_D": -0.25, "spin_in_other_methods": {"Hartree–Fock": 4}, "next_configuration_eV": 0.72, "starts_tried": 16}, {"distance_Å": 1.1, "screening": 0.00525, "electrons": "33 σ, 33 π, 12 δ", "spin": 2, "S²": 2.01, "highest_filled_level_eV": -4.26, "dipole_D": -1.98, "next_configuration_eV": 0.03, "starts_tried": 18}, {"distance_Å": 1.2, "screening": 0.00348, "electrons": "33 σ, 33 π, 12 δ", "spin": 2, "S²": 2.01, "highest_filled_level_eV": -4.06, "dipole_D": -1.36, "spin_in_other_methods": {"LDA": 0, "MP2": 0}, "next_configuration_eV": 0.37, "starts_tried": 28}, {"distance_Å": 1.3, "screening": 0.00225, "electrons": "34 σ, 32 π, 12 δ", "spin": 0, "S²": 0.0, "highest_filled_level_eV": -4.21, "dipole_D": -1.64, "spin_in_other_methods": {"Hartree–Fock": 2}, "next_configuration_eV": 0.05, "starts_tried": 30}, {"distance_Å": 1.4, "screening": 0.0014, "electrons": "34 σ, 32 π, 12 δ", "spin": 0, "S²": 0.0, "highest_filled_level_eV": -4.39, "dipole_D": -1.1, "spin_in_other_methods": {"Hartree–Fock": 2}, "next_configuration_eV": 0.3, "starts_tried": 30}, {"distance_Å": 1.5, "screening": 0.000805, "electrons": "34 σ, 32 π, 12 δ", "spin": 0, "S²": 0.0, "highest_filled_level_eV": -4.5, "dipole_D": -0.67, "spin_in_other_methods": {"Hartree–Fock": 2}, "next_configuration_eV": 0.42, "starts_tried": 24}, {"distance_Å": 1.6, "screening": 0.000398, "electrons": "34 σ, 32 π, 12 δ", "spin": 0, "S²": 0.0, "highest_filled_level_eV": -4.58, "dipole_D": -0.33, "spin_in_other_methods": {"Hartree–Fock": 2}, "next_configuration_eV": 0.44, "starts_tried": 24}, {"distance_Å": 1.8, "screening": -5.6e-05, "electrons": "34 σ, 32 π, 12 δ", "spin": 0, "S²": 0.0, "highest_filled_level_eV": -4.64, "dipole_D": 0.15, "spin_in_other_methods": {"Hartree–Fock": 4}, "next_configuration_eV": 0.31, "starts_tried": 37}, {"distance_Å": 2.0, "screening": -0.000226, "electrons": "34 σ, 32 π, 12 δ", "spin": 0, "S²": 0.0, "highest_filled_level_eV": -4.68, "dipole_D": 0.55, "spin_in_other_methods": {"Hartree–Fock": 4}, "next_configuration_eV": 0.08, "starts_tried": 37}]}, "convergence_with_the_basis": [{"distance_Å": 0.45, "r²SCAN_eV": {"double_zeta": 3145.3, "triple_zeta": 3112.3, "quadruple_zeta": 3108.1}, "triple_over_quadruple_in_%": 0.1}, {"distance_Å": 0.9, "r²SCAN_eV": {"double_zeta": 265.5, "triple_zeta": 263.3, "quadruple_zeta": 262.3}, "triple_over_quadruple_in_%": 0.4}, {"distance_Å": 1.3, "r²SCAN_eV": {"double_zeta": 37.49, "triple_zeta": 37.08, "quadruple_zeta": 36.98}, "triple_over_quadruple_in_%": 0.3}, {"distance_Å": 1.6, "r²SCAN_eV": {"double_zeta": 5.467, "triple_zeta": 5.325, "quadruple_zeta": 5.295}, "triple_over_quadruple_in_%": 0.6}], "against_VASP": {"about": "How close VASP's PAW files can come. These are other runs than those above: r²SCAN without spin and with Fermi smearing of 0.3 eV, for the pair and its atoms, so that both codes treat spin and occupations alike. The values are free energies. VASP had its PBE-made files, a cubic box of 11 Å and the stated cutoff. Its error is against PySCF with all electrons, and includes those of its frozen cores, its overlapping spheres, its cutoff and its box, and that of PySCF's basis. The box's reached 3.5% in tests with Cs, at 3 eV. VASP's error is given as a percentage only where the all-electron repulsion is over 3 eV. A null is a run that didn't converge or finish, as VASP's may not where its spheres overlap far.", "values": [{"distance_Å": 1.0, "all_electrons_eV": 163.8, "VASP_eV": {"As and Rh at 400 eV": 74.87, "As_d and Rh_pv at 400 eV": 143.2, "As_sv_GW and Rh_sv_GW at 900 eV": 172.4}, "error_in_%": {"As and Rh at 400 eV": -54.3, "As_d and Rh_pv at 400 eV": -12.6, "As_sv_GW and Rh_sv_GW at 900 eV": 5.3}}, {"distance_Å": 1.1, "all_electrons_eV": 100.4, "VASP_eV": {"As and Rh at 400 eV": 51.76, "As_d and Rh_pv at 400 eV": 79.77, "As_sv_GW and Rh_sv_GW at 900 eV": 100.3}, "error_in_%": {"As and Rh at 400 eV": -48.4, "As_d and Rh_pv at 400 eV": -20.5, "As_sv_GW and Rh_sv_GW at 900 eV": -0.1}}, {"distance_Å": 1.2, "all_electrons_eV": 60.38, "VASP_eV": {"As and Rh at 400 eV": 35.74, "As_d and Rh_pv at 400 eV": 44.86, "As_sv_GW and Rh_sv_GW at 900 eV": 59.65}, "error_in_%": {"As and Rh at 400 eV": -40.8, "As_d and Rh_pv at 400 eV": -25.7, "As_sv_GW and Rh_sv_GW at 900 eV": -1.2}}, {"distance_Å": 1.3, "all_electrons_eV": 35.42, "VASP_eV": {"As and Rh at 400 eV": 24.08, "As_d and Rh_pv at 400 eV": 25.77, "As_sv_GW and Rh_sv_GW at 900 eV": 35.24}, "error_in_%": {"As and Rh at 400 eV": -32.0, "As_d and Rh_pv at 400 eV": -27.3, "As_sv_GW and Rh_sv_GW at 900 eV": -0.5}}, {"distance_Å": 1.4, "all_electrons_eV": 19.79, "VASP_eV": {"As and Rh at 400 eV": 15.09, "As_d and Rh_pv at 400 eV": 14.75, "As_sv_GW and Rh_sv_GW at 900 eV": 19.84}, "error_in_%": {"As and Rh at 400 eV": -23.7, "As_d and Rh_pv at 400 eV": -25.4, "As_sv_GW and Rh_sv_GW at 900 eV": 0.3}}, {"distance_Å": 1.5, "all_electrons_eV": 9.958, "VASP_eV": {"As and Rh at 400 eV": 8.175, "As_d and Rh_pv at 400 eV": 7.845, "As_sv_GW and Rh_sv_GW at 900 eV": 10.03}, "error_in_%": {"As and Rh at 400 eV": -17.9, "As_d and Rh_pv at 400 eV": -21.2, "As_sv_GW and Rh_sv_GW at 900 eV": 0.7}}, {"distance_Å": 1.6, "all_electrons_eV": 3.798, "VASP_eV": {"As and Rh at 400 eV": 3.144, "As_d and Rh_pv at 400 eV": 3.199, "As_sv_GW and Rh_sv_GW at 900 eV": 3.841}, "error_in_%": {"As and Rh at 400 eV": -17.2, "As_d and Rh_pv at 400 eV": -15.8, "As_sv_GW and Rh_sv_GW at 900 eV": 1.1}}, {"distance_Å": 1.8, "all_electrons_eV": -2.28, "VASP_eV": {"As and Rh at 400 eV": -2.409, "As_d and Rh_pv at 400 eV": -2.168, "As_sv_GW and Rh_sv_GW at 900 eV": -2.269}}, {"distance_Å": 2.0, "all_electrons_eV": -4.194, "VASP_eV": {"As and Rh at 400 eV": -4.261, "As_d and Rh_pv at 400 eV": -4.166, "As_sv_GW and Rh_sv_GW at 900 eV": -4.187}}, {"distance_Å": 2.2, "all_electrons_eV": -4.379, "VASP_eV": {"As and Rh at 400 eV": -4.426, "As_d and Rh_pv at 400 eV": -4.38, "As_sv_GW and Rh_sv_GW at 900 eV": -4.373}}]}, "notes_on_the_results": {"doubts": ["At 1.5, 1.6, 1.8, 2 Å MP2 is over 1.5 eV and over 10% from CCSD(T), so its second order isn't enough there."]}, "run_times": ["a free atom's levels in PySCF, in r²SCAN and then Hartree–Fock, to choose its frozen core, 2 runs (1 atoms): 3 to 23 s each on 16 vCPUs (AMD EPYC, Intel Xeon).", "all-electron runs of a free atom in PySCF: a search of its configurations in r²SCAN, and then LDA, PBE0, ωB97M-V, Hartree–Fock, MP2 and CCSD(T), 2 runs (1 atoms): 27 to 159 s each on 16 vCPUs (Intel Xeon).", "all-electron runs of the pair at each distance in PySCF: a search of its configurations in r²SCAN, and then LDA, PBE0, ωB97M-V, Hartree–Fock, MP2 and CCSD(T) (2 atoms): 6,953 s on 32 vCPUs (AMD EPYC).", "a search of the pair's configurations, in all-electron Hartree–Fock in PySCF (2 atoms): 1,561 s on 16 vCPUs (AMD EPYC).", "all-electron runs of a free atom in PySCF, from each high-spin filling of its s and d orbitals: r²SCAN, LDA, PBE0, ωB97M-V, Hartree–Fock, MP2 and CCSD(T) (1 atoms): 159 s on 16 vCPUs (AMD EPYC).", "all-electron r²SCAN single points without spin in PySCF, of the pair and its atoms (2 atoms): 195 s on 16 vCPUs (AMD EPYC)."]}